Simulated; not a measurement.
{"formula": "Ce2NBr3", "space_group": "I4_1/a", "property": "orbital make-up of the electronic states", "method": {"name": "r²SCAN+U (U = 1 eV on Ce), with Löwdin's projections of the states", "program": "dft", "known_error": "We haven't tested it with a U on an f shell, and without a U another choice of orbitals often changes a share by 10 to 60% of itself, and typically moves a centre by 0.1 eV, or by 0.3 for an early metal's d and 0.7 for a metal's p."}, "notes": ["The DFT code projects the states on free atoms' orbitals, made orthogonal by Löwdin's method, and our own script averages over energy, so counts and shares are approximate.", "A shell's centre is the mean energy of the middle 80% of its filled states, over all its element's atoms, and its marks are the means around their 10% and 90% points. Its count includes its share of the bonds, so a formally empty shell has one too.", "What a shell has below the lowest energy that is counted, as in the 2s bands of N, O and F, is left out, so its count can be short.", "Energies are from the valence-band top, and states are counted down to −12 eV. A shell may have gaps between its marks, so its centre is a mean and needn't be a level. Weight in a distant band can pull a mark far out, and the centre too.", "The U lowers the filled states of the shell that it acts on and raises the empty ones, so these figures depend on its size.", "The shares of the highest filled and the lowest empty state are means over any states that are degenerate with them. Those within 0.3 eV can differ, since a flatter band nearby can outweigh that state.", "The rest of the states lies in shells that aren't named, such as most elements' outer s, or in no orbital, as between the atoms. Most metals' empty p shells aren't projected on, so their neighbours' counts and shares take in part of that weight.", "The d shell of Ce is wide enough to take in part of the neighbours' states, so its weight in the filled states can be too high.", "These states are calculated without spin–orbit coupling, which would split Br 4p and Ce 4f.", "The remaining notes are on the crystal's structure and ground state.", "In our tests on UO₂, CeO₂ and CeF₃, the gap in r²SCAN+U was about 1 to 3 eV too narrow (against the measured gaps in Chen and Kaltsoyannis, J. Phys. Chem. C 126, 11426, 2022; Lukens et al., Chemical Science, 2023; and Itoh et al., Journal of Luminescence, 2009).", "r²SCAN+U can choose the wrong magnetic order, or give one to a crystal that really has none."], "caution": "The crystal's structure or ground state is in some doubt; see the notes after the results.", "values": {"filled_shells": {"Ce 5d": {"electrons_per_atom": 1.4, "centre_eV": -3.17, "lower_mark_eV": -4.7, "upper_mark_eV": -1.9}, "Ce 4f": {"electrons_per_atom": 1.2, "centre_eV": -0.25, "lower_mark_eV": -2.1, "upper_mark_eV": 0.0}, "N 2p": {"electrons_per_atom": 3.9, "centre_eV": -2.1, "lower_mark_eV": -3.1, "upper_mark_eV": -1.7}, "Br 4p": {"electrons_per_atom": 5.4, "centre_eV": -3.57, "lower_mark_eV": -4.7, "upper_mark_eV": -2.3}}, "shares_within_0.3_eV_of_the_valence_band_top_percent": {"Ce 4f": 98, "Br 4p": 1, "Ce 5d": 1}, "shares_within_0.3_eV_of_the_conduction_band_bottom_percent": {"Ce 4f": 92, "Ce 5d": 6, "Br 4p": 1, "the rest": 1}, "shares_of_the_highest_filled_state_percent": {"Ce 4f": 98, "Br 4p": 1}, "shares_of_the_lowest_empty_state_percent": {"Ce 4f": 91, "Ce 5d": 8, "the rest": 1}}, "structure": {"origin_choice": 2, "cell": {"a": 14.768, "c": 12.096}, "sites": [["Ce", "16f", 0.129, 0.0257, 0.2475], ["Ce", "16f", 0.1596, 0.4184, 0.449], ["N", "16f", 0.2211, 0.4937, 0.5989], ["Br", "16f", 0.0171, 0.0758, 0.6048], ["Br", "16f", 0.0418, 0.378, 0.8901], ["Br", "16f", 0.0804, 0.404, 0.1938]], "relaxed_in": "r²SCAN+U (U = 1 eV on Ce)", "starting_structure": "a measured one from the Crystallography Open Database"}, "ground_state": {"method": "r²SCAN+U", "program": "dft", "energy_above_hull_meV_per_atom": 0, "magnetic_order": "antiferromagnetic", "kind_of_order_is_decided_in_this_method": false}, "notes_on_the_results": {"notes": ["The remaining notes are on the crystal's structure and ground state.", "Learned potentials relaxed some other structures of this formula and put them higher, and DFT didn't calculate them, so one may still be lower.", "The magnetic order is undecided, since the lowest states are too close to rank with confidence.", "The electrons with a U may settle in several states, and this is the lowest that a search found in this cell."]}, "run_times": {"this_property": ["r²SCAN+U single point with density of states (48 atoms, 3×3×3 k-mesh, 6×6×6 k-mesh for the density of states, spin-polarised): 13 min on 16 vCPUs (AMD EPYC)."]}}